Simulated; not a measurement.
{"formula": "Na3Tl3PdO8", "space_group": "R-3m", "property": "spin–orbit splittings at the band edges", "method": {"name": "r²SCAN with spin–orbit coupling", "program": "dft", "known_error": "In our tests on 11 semiconductors with no atom heavier than tellurium, r²SCAN's split-off energies were typically 5% under the measured ones (in Carrier and Wei, arXiv:cond-mat/0403409), while its gaps are usually too narrow, and its spin splittings have had only one test against measurement (Sakano et al., arXiv:1205.3005)."}, "notes": ["The bands, and so the gap, were made self-consistent with spin–orbit coupling, with no atom moved.", "The crystal has an inversion, which with time reversal keeps every level twofold, so no band's spins are split.", "The remaining notes are on the crystal's structure and ground state.", "In our tests on compounds of Rh, Ir, Pd, Pt or Au with oxygen or a halogen, the gap in r²SCAN was typically 30 to 50% narrower than HSE06's, which may itself be too wide."], "structure": {"cell": {"a": 6.623, "c": 16.331}, "sites": [["Na", "9d", 0.5, 0, 0.5], ["Tl", "9e", 0.5, 0, 0], ["Pd", "3a", 0, 0, 0], ["O", "6c", 0, 0, 0.2576], ["O", "18h", 0.147, 0.853, 0.0677]], "relaxed_in": "r²SCAN", "starting_structure": "a calculated one from the Alexandria database"}, "values": {"r²SCAN_gap_without_the_coupling_eV": 1.42, "r²SCAN_gap_with_the_coupling_eV": 1.38, "valence_top_at": "Γ", "conduction_bottom_at": "Γ", "valence_spin_splitting_meV": 0, "valence_spin_splitting_coefficient_α_eV_Å": 0, "conduction_spin_splitting_meV": 0, "conduction_spin_splitting_coefficient_α_eV_Å": 0}, "ground_state": {"method": "r²SCAN", "program": "dft", "energy_above_hull_meV_per_atom": 0, "magnetic_order": "none"}, "notes_on_the_results": {"notes": ["Without the coupling, neither edge is a threefold level that lies clear of the other bands, so no split-off energy is given."]}, "run_times": {"this_property": ["r²SCAN+SOC single point with band energies (15 atoms, 50 k-points, with a search for the band edges over many further k-points): 7 s on 16 vCPUs (AMD EPYC)."]}}